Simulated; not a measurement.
{"film": "amorphous In–Zn oxide (In:Zn = 1:3)", "defect": "an oxygen vacancy", "series": "Oxygen vacancies in amorphous In–Zn oxide (In:Zn = 1:3), from site to site", "method": "Plane-wave PAW DFT in our DFT code, at the one k-point (¼, ¼, ¼) and at the film's own fixed lattice. r²SCAN found the structures, with the middle of a smooth cutoff at 330 eV in the searches and then at 540 eV. HSE06, DD-PBE0 and HISS are single points at those structures, at 510 eV. DD-PBE0 has 1/ε∞ = 0.252 of exact exchange, by the film's calculated ε∞, and HISS is a double range-separated hybrid. An even number of electrons was relaxed without spin, and then tested for a lower magnetic state in r²SCAN, but in the hybrids only at saddles with a narrow gap. \"HSE06, relaxed\" is no single point, but has each structure converged again in HSE06. At each charge DFT relaxed starting structures about the site, and for a full shell that stayed there a learned potential proposed more. The lowest form at the site was taken, which needn't be the lowest in the cell. Where hops were searched, it then settled, step by step, into any lower minimum that it reaches with its electrons kept, either over less than 0.2 eV or, if that minimum is no hop away, by a way no higher than its lowest hop. Values are for the settled form unless they say otherwise. A vacancy lies at that O site of the perfect film which is left over when all O are matched to those by the least movement, so it can move while trapped electrons stay on some of the same metals. An ionised one often settles at another site, and its main level then includes that move. Annealing, which wasn't done, would let an ionised one find lower sites and the glass close up further about it, and so raise its levels. A formation energy has the Fermi level at the conduction edge, counts O from ½O₂ and H from ½H₂ at rest, and has Kumagai and Oba's correction for a charge's images. A level (q/q′) is the Fermi level at which those charges tie. Levels are counted from the same method's conduction edge in the perfect cell, with its atoms at rest, so a negative one is in the gap and a positive one in the band. That edge is at Γ, from a 2×2×2 mesh. Electrons that spread over more than a quarter of the atoms are the band's, and give no value. Atoms' shares and charges, lengths and harmonic wavenumbers are r²SCAN's. A free energy adds the ideal gas and three modes for each atom that comes or goes, and no other change in the film's vibrations or edges. To see whether the glass itself had relaxed, each full shell's form was undone, with any missing O put back in the best of up to 25 holes. A form one hop away wasn't, and may include such a gain. It's the end of one of the lowest few hops, and others may end lower. In, Ga and Zn count as bonded to O within 2.65, 2.35 and 2.5 Å, and to H within 2.45, 2.2 and 2.25. A bond to O is broken or made if it passes that by 0.15 Å on both sides. Coordinates are in Å from the O, the vacant site, the H or the middle of two H.", "film's_making": "The film is modelled by 7 cubic, periodic and stoichiometric cells of 153 atoms, with no surface and no hydrogen of their own. A learned potential cooled each from a melt, at 30 K/ps from 1,900 to 700 K, at no pressure. Most compositions were cooled more slowly, but those like this one then tend to crystallise. 3 more of this film's cells were dropped for beginning to crystallise. r²SCAN relaxed the cells to zero pressure, though a cube keeps a shear stress of about 1 GPa, and aged them: it put a vacancy (neutral, and +2) or a proton at each O, or a hydride beside each metal atom, relaxed, undid that and relaxed again, and kept any form that was over 0.04 eV lower with no O–O or metal–metal bond. A wider search can still find lower ones. A sputtered or ALD film isn't made so, and its structure may differ.", "known_errors": "At 34 sites r²SCAN's search was repeated with twice the effort and another seed. Of their 60 forms, 49 kept their energy within 0.05 eV. Seven came out lower, by up to 0.4 eV (about 30% of r²SCAN's gap), and four higher, by up to 0.75. Forms in five compositions were relaxed again in cells eight times as large, in r²SCAN at the lower cutoff and with no new search. Some bare vacancies then gave their electrons to the band, and fell by 0.4 to 1.5 eV (30% of r²SCAN's gap or more), so the small cell can hold forms that a film wouldn't. They were all three neutral ones whose filled level lay within 0.3 eV of the conduction edge, three of 13 from there to 0.7, and seven of nine at +1 within 0.6, but none of 13 deeper forms. With electrons kept at the defect, 39 levels moved by 0.05 eV (root mean square; 4% of that gap), and 81 formation energies by 0.06, but 20 others, in which more than five atoms move over 0.5 Å, by 0.18 (15%). At the same structures, 16 r²SCAN levels differed in VASP by 0.04 eV, and 40 formation energies by 0.07 (root mean squares; 3 and 5% of the gap). From each method's conduction edge, 29 levels lay on average 0.57 eV higher in r²SCAN than in the RPA with G₀W₀'s edge, and 0.40 higher in HSE06 (19 and 14% of G₀W₀'s gap). DD-PBE0's and HISS's differed from the RPA's by 2 and 5% of it (root mean squares), though their gaps are 17% wider. Where the ionised vacancy barely stays at its site, how far it settles depends on the search. ", "lab_check": "We found no measured thermodynamic level or formation energy of this defect in an amorphous film, so those and their trends with composition are unchecked. In crystalline ZnO, each method makes the vacancy deep, with no stable +1 charge, as is observed. Its filled level's depth there was 32% (1.0 eV) less than its absorption peak's energy in HSE06, which misses our bar of 0.8 eV, and 9 to 11% less in DD-PBE0 and HISS. With no bar set, 53 neutral vacancies' filled levels in amorphous InGaZnO₄ were compared with the mean optical depths of states in two sorts of transistor, which were put down to vacancies only by comparison with DFT. On average HSE06's were 17 and 31% too shallow, DD-PBE0's 36 and 13% too deep, and HISS's within 15%. HSE06's gap of amorphous InGaZnO₄ is 21% under measured ones, and DD-PBE0's and HISS's are 8 to 9% over.", "cell": {"atoms": "In18 Zn54 O81", "side_Å": 12.27, "film's_density_g/cm³": 6.03}, "site": "cell 2, site 141 (InZn3), an O that was chosen at random, apart from its cell's others", "that_O_in_the_perfect_film": {"its_metals_(and_how_many_O_each_has)": "Zn at 1.95 Å (4 O), Zn at 1.98 Å (4 O), Zn at 2.01 Å (4 O), In at 2.22 Å (6 O)", "Bader_charge_e": -1.27, "electron's_potential_energy_over_the_mean_at_O_eV": -0.54, "atoms_within_3.5_Å_xyz": "O 0.00 0.00 0.00; Zn 0.16 1.84 0.64; Zn -1.97 -0.02 -0.09; Zn 0.53 -1.52 1.21; In 1.39 0.05 -1.73; O 2.88 -0.45 -0.34; O -2.30 -0.11 1.91; Zn 2.72 0.32 1.42; O 0.27 -1.61 -2.71; O 2.01 2.14 1.38; O -2.70 1.47 -1.10; O 1.81 -0.97 2.59; O 0.23 1.44 -2.99; O 1.21 -3.12 0.27; O -0.14 3.36 -0.53; O -3.05 -1.40 -0.97"}, "cell's_gap_eV": {"r²SCAN": 0.87, "HSE06": 1.97, "DD-PBE0": 2.68, "HISS": 2.86, "HSE06, relaxed": 2.02}, "calculated_static_permittivity_in_the_correction": 13.3, "charges": [{"charge": "+2", "starting_structures": "29, of which 12 went to another place or bonding", "has_settled_at_another_O_site": {"its_metals_(and_how_many_O_each_has)": "Zn at 1.92 Å (4 O), In at 2.23 Å (6 O), In at 2.24 Å (5 O), In at 2.38 Å (6 O)", "Bader_charge_e": -1.28, "electron's_potential_energy_over_the_mean_at_O_eV": 0.01}, "from_the_chosen_site_Å": 3.16, "film's_change": {"furthest_move": "O by 3.33 Å", "move_over_0.5_Å": "5 O, 2 Zn and 1 In", "bonds_broken": "2 In–O and 8 Zn–O", "bonds_made": "2 In–O and 9 Zn–O"}, "atoms_within_3.5_Å_xyz": "Zn -0.03 -1.48 0.80; O -1.12 -1.22 -0.95; O 0.99 -0.25 1.88; In 1.23 1.87 1.26; In 0.33 -1.00 -2.45; In -2.80 -0.36 0.09; O 0.11 1.13 -2.71; O 0.00 2.99 -0.15; O -1.81 -1.86 1.64; O 1.37 -2.75 0.43; O 2.56 1.71 -0.51; Zn 1.13 2.46 -1.76; O -2.76 1.48 -0.93; O 2.38 -1.14 -1.95; O -0.40 1.81 2.74", "formation_energy_eV": {"r²SCAN": 2.1, "HSE06": 2.2, "DD-PBE0": 2.83, "HISS": 3.01, "HSE06, relaxed": 2.23}, "of_which_the_images'_correction_in_r²SCAN_eV": 0.38, "formation_energy_at_the_chosen_site,_before_it_settles_eV": {"r²SCAN": 4.63, "HSE06": 4.95, "DD-PBE0": 5.6, "HISS": 6.16}}, {"charge": "+1", "starting_structures": "3", "trapped_electrons": {"of_the_highest_filled_level": "Zn with 3 O has 20% (and gains 0.35 e), Zn with 3 O has 12% (and gains 0.20 e), In with 6 O has 6% (and gains 0.14 e)", "closest_of_those_metals": "Zn–Zn at 2.84 Å, against 2.92 in the perfect film"}, "film's_change": {"furthest_move": "O by 1.56 Å", "move_over_0.5_Å": "2 O and 2 Zn", "bonds_broken": "6 Zn–O", "bonds_made": "1 In–O and 3 Zn–O"}, "trapped_electrons'_Kohn–Sham_level_eV": {"r²SCAN": -0.6, "HSE06": -1.19, "DD-PBE0": -1.86, "HISS": -1.79, "HSE06, relaxed": -1.12}, "formation_energy_eV": {"r²SCAN": 4.43, "HSE06": 4.51, "DD-PBE0": 4.84, "HISS": 5.26, "HSE06, relaxed": 4.53}, "of_which_the_images'_correction_in_r²SCAN_eV": 0.09}, {"charge": "0", "starting_structures": "38", "trapped_electrons": {"of_the_highest_filled_level": "Zn with 3 O has 15% (and gains 0.50 e), Zn with 3 O has 12% (and gains 0.37 e), Zn with 3 O has 8% (and gains 0.20 e)", "closest_of_those_metals": "Zn–Zn at 2.60 Å, against 2.92 in the perfect film"}, "film's_change": {"furthest_move": "Zn by 1.54 Å", "move_over_0.5_Å": "2 Zn and 2 O", "bonds_broken": "6 Zn–O", "bonds_made": "1 In–O and 3 Zn–O"}, "atoms_within_3.5_Å_xyz": "Zn 0.33 -1.26 1.21; Zn 0.07 1.68 0.60; Zn -1.81 0.03 -0.10; In 1.40 0.05 -1.66; O 1.37 -1.79 -0.36; O -2.23 -0.13 1.91; Zn 2.75 0.36 1.45; O 1.92 2.12 1.34; O 1.80 -0.97 2.51; O -2.70 1.48 -1.09; O 0.16 -1.60 -2.84; O 0.22 1.42 -2.95; O -0.10 3.32 -0.50; O 3.36 -0.02 -0.40; O -2.98 -1.34 -0.99; Zn 0.49 -3.04 -1.55", "trapped_electrons'_Kohn–Sham_level_eV": {"r²SCAN": -0.55, "HSE06": -1.16, "DD-PBE0": -1.83, "HISS": -1.7, "HSE06, relaxed": -1.13}, "formation_energy_eV": {"r²SCAN": 4.17, "HSE06": 4.01, "DD-PBE0": 4.03, "HISS": 4.46, "HSE06, relaxed": 4.01}, "a_lower_form_one_hop_away": {"hop": "the vacancy moves", "barrier_in_r²SCAN_eV": 0.84, "formation_energy_eV": {"r²SCAN": 3.5, "HSE06": 3.33, "DD-PBE0": 3.36, "HISS": 3.87, "HSE06, relaxed": 3.33}}}], "level_(+2/0)_from_the_conduction_edge_eV": {"r²SCAN": 1.03, "HSE06": 0.9, "DD-PBE0": 0.6, "HISS": 0.73, "HSE06, relaxed": 0.89}, "that_level_with_the_lower_forms_one_hop_away_eV": {"r²SCAN": 0.7, "HSE06": 0.57, "DD-PBE0": 0.26, "HISS": 0.43, "HSE06, relaxed": 0.55}, "stable_charge_at_the_conduction_edge,_before_any_hop": {"r²SCAN": "+2", "HSE06": "+2", "DD-PBE0": "+2", "HISS": "+2", "HSE06, relaxed": "+2"}, "those_methods_agree_on_it": true, "levels_with_every_charge_at_the_chosen_site_eV": {"(+2/0)": {"r²SCAN": -0.23, "HSE06": -0.47, "DD-PBE0": -0.78, "HISS": -0.85}, "(+2/+1)": {"r²SCAN": -0.2, "HSE06": -0.45, "DD-PBE0": -0.76, "HISS": -0.9}, "(+1/0)": {"r²SCAN": -0.26, "HSE06": -0.5, "DD-PBE0": -0.81, "HISS": -0.8, "HSE06, relaxed": -0.52}}, "correlation_energy_U_there,_the_second_electron's_level_less_the_first's_eV": {"r²SCAN": -0.06, "HSE06": -0.05, "DD-PBE0": -0.05, "HISS": 0.1}, "notes": ["At charge +2, the film doesn't go back once the defect is undone, but in r²SCAN stays 0.12 eV over where it began.", "At charge +1, in r²SCAN, the highest filled level lies over the conduction edge or within 0.6 eV of it, so in a larger cell the band may take its electrons.", "At charge 0, the film doesn't go back once the defect is undone, but in r²SCAN stays 0.06 eV over where it began."], "note_on_the_runs": "A run of rough relaxations has up to four, with the time of all and the steps of the longest.", "run_times": ["rough r²SCAN relaxations of a search, in our DFT code, 44 runs (152 to 153 atoms): 42 to 653 s each on 8 vCPUs (AMD EPYC, Intel Xeon).", "relaxations with a learned potential, and not DFT, 2 runs (152 atoms): 5 to 10 s each on one shared H100.", "r²SCAN relaxation and single point, in our DFT code, 6 runs (152 to 153 atoms): 132 to 243 s each on 8 vCPUs (AMD EPYC).", "single points in HSE06, DD-PBE0, HISS, with the search for lower states, in our DFT code, 5 runs (152 to 153 atoms): 32 to 120 s each on one H200.", "HSE06 relaxation and single point, in our DFT code, 5 runs (152 to 153 atoms): 16 to 43 s each on one H200.", "rough r²SCAN relaxations of a search, in our DFT code (152 atoms): 148 s on 4 vCPUs (AMD EPYC).", "the molecule O₂ in each method, in our DFT code (2 atoms): 72 s on one H200.", "r²SCAN force constants by finite differences, in our DFT code (153 atoms): 167 s on 8 vCPUs (AMD EPYC).", "r²SCAN relaxation and single point, in our DFT code (153 atoms): 11 s on one H200.", "single points in r²SCAN, HSE06, DD-PBE0, HISS, with the search for lower states, in our DFT code (153 atoms): 89 s on one H200.", "single points in HSE06, with the search for lower states, in our DFT code (153 atoms): 28 s on one H200."]}